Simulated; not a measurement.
{"property": "adsorption energy", "adsorbate": "GaMe3", "adsorbate_name": "trimethylgallium", "adsorbate_formula": "C3H9Ga", "surface": "θ-TaN(0001), with a full layer of NH in the places of the next N", "series": ["Adsorption of the compounds MMe3 on θ-TaN(0001), with a full layer of NH in the places of the next N, changing the central atom M", "Adsorption of GaMe3 on NHx-ended nitrides, changing the nitride"], "definition": "The energy of the slab with one adsorbate, less those of the relaxed clean slab and the free adsorbate, so that a negative one means binding. It has no zero-point, thermal or spin–orbit term.", "method": "Plane-wave PAW DFT, with a dipole correction and Gaussian smearing of 0.2 eV, extrapolated to none. r²SCAN+rVV10 relaxed the slabs at a cutoff of 570 eV with a shifted 2×2 mesh, and their energies are single points with a shifted 3×3 mesh. rev-vdW-DF2 and vdW-DF2 each relaxed the lowest structure and its references again, with no search of its own (so a looser form may be lower in it) and with the slab scaled to its own lattice, at 510 eV (570 for vdW-DF2). The free adsorbate is in a box, at Γ with 0.01 eV of smearing, relaxed from a conformer that the learned potential OrbMol chose. The DFT code's cutoffs are the middle of a smooth edge, and its single points have its search for lower electronic states. The slab's runs have no spin.", "slab": "The slab was cut from the bulk crystal, with 7 atomic layers, and Ta outermost on both sides. The lowest 3 are held at the bulk's places. Its cell has 48 Ta, 48 N and 12 H, and one adsorbate on one side, which is 1.12 per nm².", "search": "The learned potential PET-MAD with D3 and another learned potential proposed poses from 240 starts and 48 further moves. DFT took a few steps in 10 trials, and went on to relax 4. The search was for the whole molecule, and didn't look for its reactions, whose products may lie much lower. Starts were put in contact, so a barrier may lie between the gas and a structure here.", "known_errors": "This sort of face wasn't checked against measurements. On others r²SCAN+rVV10 mostly bound small adsorbates too strongly, with mean errors of 23% for atoms, radicals and CO on bare metals, 31% for other molecules there and 41% on bare conducting compounds. Against the RPA on its own structures, on Cu, Ru, Mo and TiN, r²SCAN+rVV10 bound molecules more strongly by 0.42 eV on average (44%, in 38 cases), and atoms and radicals by 0.45 eV (12%, in 17). rev-vdW-DF2 did so by 21% and 13%. In 70 random cases, two searches that were at least as thorough as this one differed by over 0.05 eV in five (by up to 1.2 eV, or about 50%), and in a sixth only one of them found a minimum with the molecule whole. So a lower structure is missed in a few per cent or more. In 25 cases, 1.3 to 2 times the area moved the energy by 0.02 eV on average (1%), and 0.19 at most. On ten metallic faces two more held layers moved CO's and O's energies by 0.06 eV on average (2%), and by 0.13 at most.", "notes": ["θ-TaN has the structure of WC, and isn't the usual hexagonal phase, ε. Barrier films are mostly cubic or amorphous. The full, ordered layer is an idealised ending."], "adsorption_energy_eV": {"r²SCAN+rVV10": -0.62, "rev-vdW-DF2": -0.5, "vdW-DF2": -0.52}, "agreement": "The 3 functionals agree on the sign. They span 0.12 eV, or 19% of r²SCAN+rVV10's value.", "log10_of_the_desorption_rate_per_s": {"about": "Only an estimate, which takes the binding energy for the barrier. Its prefactor of 1e16 per second is assumed, and could be off by two or three powers of ten. Each 0.1 eV of error in the energy is about another, and r²SCAN+rVV10 mostly binds too strongly, so the true rate is probably higher, and may lie outside the range. A reaction may come first.", "150 °C": {"r²SCAN+rVV10": 9, "range_over_the_functionals": [9, 10]}, "300 °C": {"r²SCAN+rVV10": 11, "range_over_the_functionals": [11, 12]}}, "in_r²SCAN+rVV10": {"geometry": {"about": "A bond here is a distance within 0.4 Å of the sum of two covalent radii, or 0.3 Å with H.", "binding": "No atom of it is within bonding distance of the surface, and it has no ordinary hydrogen bond.", "pair_that_comes_nearest_to_a_bond_ang": {"adsorbate Ga to surface H": 2.68}, "height_of_its_lowest_Ga_over_the_outermost_N_ang": 2.99, "largest_move_in_the_slab_but_for_H_ang": {"Ta": 0.02}, "shortest_distance_to_its_periodic_images_ang": 5.81}, "parts_of_the_energy_eV": {"straining_the_slab": 0.03, "straining_the_adsorbate": 0.03, "between_its_periodic_images_without_the_slab": 0.0, "joining_the_two_in_those_shapes": -0.68}, "rVV10's_term_within_the_whole_eV": -0.42, "bader_charges_e": {"net_on_the_adsorbate's_atoms": -0.01}, "dipole_of_the_free_adsorbate_debye": 0.0, "work_function_clean_and_covered_eV": [2.97, 3.14], "other_relaxed_structures": [{"binding": "No atom of it is within bonding distance of the surface, and it has no ordinary hydrogen bond.", "energy_from_the_same_zero_eV": -0.56}, {"binding": "Its Ga is bonded to 1 N of the surface. Within the slab 1 Ta–H bond formed.", "closest_bonds": ["adsorbate Ga (which had bonds to 3 C) to surface N (which had bonds to 1 H and 3 Ta), 2.28 Å"], "energy_from_the_same_zero_eV": -0.47}], "structure": {"about": "In Å, from the slab's nearest atom, with z along the outward normal.", "cell_ang": [[10.15, 0.0, 0.0], [-5.075, 8.79, 0.0], [0.0, 0.0, 32.0]], "adsorbate": ["Ga 1.70 -2.94 1.99", "C 3.65 -2.94 2.16", "H 3.90 -2.93 3.23", "H 4.11 -2.05 1.71", "H 4.11 -3.83 1.73", "C 0.72 -4.64 2.16", "H -0.28 -4.59 1.72", "H 0.60 -4.85 3.23", "H 1.27 -5.48 1.72", "C 0.71 -1.25 2.16", "H 0.58 -1.04 3.23", "H 1.25 -0.41 1.72", "H -0.28 -1.30 1.72"], "nearest_atoms_of_the_slab": ["H 0.00 0.00 0.00", "H 0.00 -5.91 0.00", "H 5.11 -2.95 0.00", "H 2.62 -1.38 0.01", "H -0.12 -2.95 0.01", "H 2.61 -4.53 0.01", "H -2.54 -1.49 0.01", "H 5.10 -0.01 0.01", "H -2.54 -4.42 0.01", "H 2.56 1.45 0.01", "H 2.56 -7.36 0.01", "H 5.09 -5.89 0.01", "N 0.00 -0.02 -1.01", "N 0.00 -5.90 -1.01", "N 5.10 -2.96 -1.01", "N 2.55 -1.48 -0.99", "N 0.00 -2.96 -0.99", "N 2.55 -4.44 -0.99", "N 5.08 -0.03 -1.00", "N -2.53 -1.49 -1.00", "N -2.53 -4.43 -1.00", "N 2.55 1.44 -1.00", "N 2.55 -7.35 -1.00", "N 5.08 -5.89 -1.00"]}}, "as_the_other_functionals_relaxed_it": {"rev-vdW-DF2": {"lattice_longer_by_percent": 0.3, "distance_from_its_Ga_to_H_ang": 2.77}, "vdW-DF2": {"lattice_longer_by_percent": 2.7, "distance_from_its_Ga_to_H_ang": 2.91}}, "orbital_levels_from_the_vacuum_eV": {"about": "An empty level within 1.2 eV of the vacuum is left out.", "r²SCAN+rVV10": {"free_adsorbate": {"highest_filled": -6.41}}}, "runs_below": "They are those on the slab with its adsorbate, and any that ran out of memory. The references' had like inputs, and are left out with their warnings. The first steps were stopped after six on purpose, which the DFT code can call a failure.", "run_times": ["relaxations with a learned potential, and not DFT (121 atoms): 40 s on one shared H100.", "search for poses with the learned potential PET-MAD-S 1.6.0 and D3 (121 atoms): 1,154 s on 16 vCPUs (AMD EPYC).", "r²SCAN+rVV10 first steps from several poses in the DFT code, 3 runs (121 atoms): 1,021 to 1,819 s each on 8 vCPUs (AMD EPYC).", "r²SCAN+rVV10 relaxation, 3 runs (121 atoms): 171 to 1,081 s each on 8 vCPUs (AMD EPYC, Intel Xeon).", "run in the DFT code that needed more memory, 2 runs: 1,282 to 1,512 s each on 8 vCPUs (AMD EPYC).", "r²SCAN+rVV10 single point (121 atoms): 660 s on 16 vCPUs (AMD EPYC).", "r²SCAN+rVV10 single point, 3 runs (121 atoms): 1,192 to 1,294 s each on 8 vCPUs (AMD EPYC).", "rev-vdW-DF2 relaxation (121 atoms): 386 s on 8 vCPUs (AMD EPYC).", "rev-vdW-DF2 single point (121 atoms): 246 s on 8 vCPUs (AMD EPYC).", "vdW-DF2 relaxation (121 atoms): 388 s on 8 vCPUs (AMD EPYC).", "vdW-DF2 single point (121 atoms): 245 s on 8 vCPUs (AMD EPYC)."]}